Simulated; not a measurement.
{"formula": "Sr2SmSbO6", "space_group": "P2_1/c", "property": "point defect", "of": {"defect": "interstitial H"}, "method": {"name": "HSE06 supercell at one k-point, with the atoms held where r²SCAN left them after a search in PBEsol, and corrected for its size", "program": "VASP 6.6.1, with our DFT code for the band gap and the permittivities, and pydefect 0.10.1 for the correction", "known_error": "Hydrogen's levels were 0.09 eV from measured ones on average in eight semiconductors, though in wide gaps it came out deep where a shallow state is also seen."}, "notes": ["Charges from +1 to −1 were calculated, in a supercell of 80 atoms whose images lie 11.7 Å apart. There, at one mean-value k-point, away from Γ, VASP relaxed eleven defect structures with PBEsol, and then, with r²SCAN, the best at each charge that the defect held. A relaxation stops, often at its first step in the second functional, once it is predicted to gain under 4 meV more in the first or 8 meV in the second, and that gain is counted. One that runs out of steps may have up to 50 meV left. The size correction (after Kumagai and Oba) uses a static permittivity of 15.8 to 18.6 by axis.", "Only its likeliest places were calculated, so a lower one may have been missed. Only the nearest neighbours are listed, so longer bonds may be left out.", "The remaining notes are on the crystal's structure and ground state.", "Sm is calculated as trivalent, with its 4f electrons held in the core, so their moment and levels are left out. Its PAW file is pslibrary's, regenerated with an added f projector that was set by agreement with VASP.", "Sm's empty 4f level may really lie below the conduction band, and narrow the gap.", "The gap in r²SCAN is usually too narrow, unless a real 4f level lies inside it.", "The ground state's values with spin–orbit coupling are our DFT code's without it, plus the changes that VASP finds in r²SCAN, since our DFT code can't add it with our PAW files that hold 4f electrons in the core."], "caution": "Some of these results are doubtful; see the notes after them.", "structure": {"cell": {"a": 5.859, "b": 5.948, "c": 10.159, "beta": 124.89}, "sites": [["Sr", "4e", 0.2602, 0.0388, 0.7503], ["Sm", "2a", 0, 0, 0], ["Sb", "2d", 0.5, 0, 0.5], ["O", "4e", 0.1845, 0.0268, 0.2691], ["O", "4e", 0.2714, 0.6933, 0.0429], ["O", "4e", 0.3582, 0.2276, 0.0473]], "relaxed_in": "r²SCAN", "starting_structure": "a calculated one from the Materials Project"}, "values": {"host_band_gap_eV": 5.63, "stable_charges": [1, -1], "transition_levels": [{"charges": "+1/-1", "above_valence_band_eV": 4.24, "below_conduction_band_eV": 1.39}]}, "ground_state": {"method": "r²SCAN", "program": "our DFT code", "energy_above_hull_meV_per_atom": 0, "magnetic_order_without_4f_moments": "none"}, "notes_on_the_results": {"notes": ["VASP then ran HSE06 on four of the defect's structures and on the perfect cell, with the atoms held. Those are the states that were stable in r²SCAN or might become so, and the hybrid hasn't tested any other charge. The valence-band top is the perfect cell's highest level, moved by r²SCAN's step from its k-point to the true top, and the gap of 5.6 eV is HSE06's by our DFT code. These values leave out spin–orbit coupling, which hardly changes the ground state's gap. The 4f electrons of Sm are held in the core, so any band edge, level or trapping that they would bring is left out.", "As the Fermi level rises through the gap, the defect's charge goes from +1 to −1. (+1/−1) lies 4.24 eV above the valence-band top and 1.39 eV below the conduction-band bottom. It takes more than one electron at once (negative U), and there the charge 0 lies 0.60 eV higher.", "Counting from the valence-band top, the study from r²SCAN's energies, in the same gap, has (+1/−1) at 4.17 eV.", "At a charge of +1, it has 1 O at 1.01 Å. At a charge of −1, it has 1 Sm at 2.09 Å, 2 Sr at 2.15 to 2.35 Å and 3 O at 2.26 to 2.42 Å.", "HSE06 often makes so wide a gap too narrow, by a few tenths of an eV or, in the widest, by over 2 eV, so levels may lie further from one edge or both than is given, and one just inside the true gap may be missed.", "The remaining notes are on the crystal's structure and ground state.", "Learned potentials relaxed some other structures of this formula and put them higher, and DFT didn't calculate them, so one may still be lower."]}, "run_times": {"this_property": ["Our DFT code, r²SCAN single point (20 atoms, 36 k-points): 9 s on 4 vCPUs (Intel Xeon).", "Our DFT code, HSE06 single point with band energies (20 atoms, 24 k-points, bands at 3 k-points): 2.2 min on 16 vCPUs (Intel Xeon).", "Our DFT code, r²SCAN single point with band energies (20 atoms, 64 k-points, bands at 4 k-points): 31 s on 4 vCPUs (Intel Xeon).", "Our DFT code, r²SCAN DFPT Γ-point phonons, permittivity and Born charges with their ground state (20 atoms, 36 k-points, 144-point k-mesh for the field's response in a reduced basis): 7.5 min on 16 vCPUs (AMD EPYC).", "pydefect, finite-size charge corrections, 18 runs: 1 to 3 s each on 4 vCPUs, summing to 36 s.", "Its runs, timed or not, include those on the perfect crystal, and the semilocal search for the defect's structures."]}}